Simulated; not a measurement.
{"material": "amorphous Hf₈₂Lu₁₈ oxynitride with 50% N", "nominal_atomic_percent": {"Hf": 32.44, "Lu": 7.12, "N": 30.22, "O": 30.22}, "how_its_cells_were_made": "The learned potential PET-MAD-S 1.6 cooled 6 melts of about 98 atoms (starting temperature 4400 to 4500 K) at 96 to 99 K/ps, with its pressure corrected to DFT's, to 45% of their starting temperature, and then to 300 K in a few ps. VASP, in r²SCAN+rVV10 without spin, then relaxed each glass's atoms and volume at 0 K. Springs kept the hot anions from pairing. So fast a quench leaves more disorder than a real glass has, and the composition may really crystallise or unmix.", "cell": "Number 1 of 6. One cell's values scatter about the glass's.", "atoms_in_the_cell": {"Hf": 31, "Lu": 7, "N": 29, "O": 29}, "structure": {"method": "A learned potential's quench, last relaxed in r²SCAN+rVV10 by our DFT code.", "cubic_cell_side_angstrom": 10.883, "positions_angstrom": {"Hf": [[8.78, 0.46, 6.11], [3.46, 1.01, 5.28], [8.25, 10.53, 1.01], [8.92, 5.11, 0.47], [5.71, 10.7, 10.09], [2.32, 9.26, 6.74], [5.93, 0.56, 7.1], [1.88, 6.18, 7.03], [6.78, 2.54, 0.8], [5.19, 9.4, 4.32], [8.65, 2.19, 9.01], [3.93, 1.98, 2.29], [0.92, 2.31, 0.15], [2.15, 8.41, 3.78], [1.25, 4.94, 1.94], [4.35, 5.12, 1.62], [6.49, 1.42, 3.97], [1.99, 3.87, 4.72], [4.5, 6.24, 4.6], [2.81, 7.12, 10.0], [6.24, 5.34, 9.61], [4.07, 2.71, 9.8], [0.38, 10.09, 9.42], [1.11, 2.0, 7.9], [2.67, 9.79, 0.88], [5.42, 8.14, 1.28], [10.16, 8.42, 6.77], [7.38, 6.45, 6.32], [0.74, 0.62, 3.56], [6.91, 4.54, 3.55], [4.83, 3.89, 6.62]], "Lu": [[8.02, 7.87, 3.38], [9.65, 3.6, 5.63], [5.19, 8.31, 7.27], [9.47, 2.74, 2.63], [10.62, 6.33, 4.42], [7.84, 8.32, 9.24], [10.64, 8.29, 1.37]], "N": [[6.84, 9.29, 0.26], [4.76, 1.32, 0.53], [2.24, 1.93, 3.72], [3.29, 5.13, 6.02], [3.06, 5.02, 3.33], [4.95, 4.09, 8.58], [6.04, 5.03, 5.48], [4.23, 10.28, 6.34], [2.08, 2.8, 9.39], [0.19, 4.14, 3.67], [7.74, 1.73, 7.25], [5.46, 3.21, 2.78], [6.35, 9.78, 8.33], [6.4, 6.72, 8.11], [3.67, 8.05, 5.15], [7.95, 4.08, 1.83], [5.12, 2.08, 5.74], [1.49, 8.52, 10.75], [10.7, 4.01, 0.74], [9.63, 10.2, 7.53], [5.75, 6.23, 2.69], [7.02, 10.75, 5.24], [4.61, 0.48, 3.56], [3.77, 8.71, 2.45], [7.53, 1.03, 10.35], [1.11, 7.7, 5.71], [7.86, 3.86, 9.93], [7.68, 1.24, 2.23], [6.36, 7.8, 5.31]], "O": [[2.52, 3.23, 1.23], [5.26, 3.98, 0.22], [7.96, 2.92, 4.39], [9.39, 6.63, 2.03], [1.01, 6.99, 2.78], [1.67, 0.32, 10.81], [2.6, 5.9, 0.75], [6.46, 9.09, 2.79], [4.22, 9.16, 10.62], [10.84, 1.31, 1.83], [1.19, 9.77, 2.44], [4.8, 1.21, 8.7], [10.57, 1.34, 9.57], [0.8, 8.54, 8.14], [10.17, 1.4, 4.77], [9.4, 8.11, 4.94], [3.24, 7.79, 7.98], [9.23, 9.42, 2.42], [9.66, 9.47, 10.55], [1.65, 0.05, 7.86], [10.21, 2.86, 7.51], [0.53, 4.99, 6.08], [8.62, 5.48, 4.83], [2.27, 2.47, 6.32], [7.77, 6.58, 10.54], [4.87, 6.56, 10.83], [1.79, 10.26, 4.94], [1.74, 5.88, 8.97], [8.99, 7.13, 7.62]]}}, "density": {"method": "The volume that VASP's r²SCAN+rVV10 gave after the learned potential's quench.", "known_error": "It was 4% from the measured density (root mean square) in 45 oxide glasses and dense films.", "g_per_cm3": 9.83}, "thermal_conductivity": {"method": "Calculated by the harmonic theory of Allen and Feldman, in r²SCAN+rVV10 without spin, by our plane-wave PAW DFT code. That relaxed the cell's atoms again at its volume, to 0.003 eV/Å, and found its force constants by perturbation theory, at 500 eV and Γ. They were interpolated to 4×4×4 wavevectors, with the long-ranged forces of the Born charges. A mode's diffusivity sums its couplings to the others by the heat flux, and we gave that sum's delta function a Gaussian's standard deviation of 1.1 meV, which is four spacings of the lower half of the modes. The modes have Bose–Einstein statistics, and the structure is frozen at every temperature. Anharmonicity, the long free paths of sound waves, any electrons' heat and a film's interfaces are left out.", "known_error": "It usually reads low, and it failed its check on films. For about 55 bulk oxide glasses at room temperature, it gave a median 0.8 of the measured value, and 0.65 to 1.1 for eight in ten. About a quarter of those were measured as diffusivities, which we multiplied by our own heat capacities. For 19 oxide and nitride films the median was 0.8 too, but that range was 0.5 to 1.6, and it predicted the changes between one laboratory's films no better than assuming none. In–Zn and In–Ga–Zn oxides read 0.45 to 0.75, and no oxide of Hf or Zr could be checked. Other temperatures are nearly unchecked, and the cold values can be much lower still, as Si₃N₄'s was at 100 K.", "at_300_k_w_per_m_k": 0.758, "along_x_y_and_z_at_300_k_w_per_m_k": [0.745, 0.759, 0.771], "by_temperature_w_per_m_k": {"100 K": 0.403, "150 K": 0.531, "200 K": 0.63, "250 K": 0.704, "300 K": 0.758, "400 K": 0.826, "500 K": 0.865, "600 K": 0.888}}, "dielectric_response": {"method": "Perturbation theory in r²SCAN+rVV10 by our DFT code, on a shifted 2×2×2 mesh, with the ions' part from the harmonic modes at Γ. One soft mode can dominate that part in a cell.", "known_error": "These weren't themselves checked against measurements. In 356 oxide cells both constants were a median 2% above those of a method in VASP, whose static constant erred by about 25% against measured oxides. That one was 1.6 to 1.8 times too high for five of nine films with much La or Zr, and only 0.4 to 0.6 of the four highest measured constants, those of Nb₂O₅, SrTa₂O₆, LaLuO₃ and a bismuth borate.", "electronic_dielectric_constant": 5.71, "static_dielectric_constant": 21.9, "mean_born_charges_e": {"Hf": 4.64, "Lu": 3.75, "N": -3.19, "O": -2.68}}, "run_times": ["r²SCAN+rVV10 relaxation, perturbation theory with a field and Allen–Feldman sums in our DFT code (96 atoms): 1,091 s on 16 vCPUs (AMD EPYC)."]}